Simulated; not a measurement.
{"material": "amorphous Al₄₀Sn₃₀In₂₀Ga₁₀ oxide", "nominal_atomic_percent": {"Al": 15.09, "Ga": 3.77, "In": 7.55, "O": 62.26, "Sn": 11.32}, "how_its_cells_were_made": "The learned potential PET-MAD-S 1.6 cooled 6 melts of about 98 atoms (starting temperature 3400 to 3800 K) at 75 to 84 K/ps, with its pressure corrected to DFT's, to 45% of their starting temperature, and then to 300 K in a few ps. VASP, in r²SCAN+rVV10 without spin, then relaxed each glass's atoms and volume at 0 K. Springs kept the hot anions from pairing. So fast a quench leaves more disorder than a real glass has, and the composition may really crystallise or unmix.", "cell": "Number 5 of 6. One cell's values scatter about the glass's.", "atoms_in_the_cell": {"Al": 15, "Ga": 4, "In": 7, "O": 61, "Sn": 11}, "structure": {"method": "A learned potential's quench, last relaxed in r²SCAN+rVV10 by our DFT code.", "cubic_cell_side_angstrom": 10.548, "positions_angstrom": {"Al": [[2.6, 2.63, 0.78], [4.0, 2.63, 8.73], [0.87, 1.83, 5.29], [3.14, 3.39, 5.63], [1.42, 7.03, 1.99], [0.06, 2.1, 2.17], [8.89, 0.24, 0.33], [5.87, 6.28, 6.15], [9.55, 10.19, 3.46], [9.4, 7.67, 0.94], [9.06, 9.21, 8.65], [1.44, 6.15, 5.11], [6.07, 1.66, 0.8], [9.12, 3.86, 4.38], [3.72, 7.83, 0.84]], "Ga": [[9.05, 6.89, 7.15], [0.23, 4.68, 0.14], [3.95, 8.2, 4.58], [1.43, 10.23, 0.67]], "In": [[3.59, 9.58, 8.91], [5.14, 4.64, 0.33], [6.34, 7.31, 2.37], [3.94, 0.45, 5.84], [0.69, 1.23, 8.54], [8.01, 4.59, 1.85], [8.1, 3.85, 8.76]], "O": [[4.85, 6.5, 4.67], [10.27, 8.39, 7.6], [8.14, 0.12, 4.57], [3.87, 4.46, 9.24], [0.19, 1.07, 3.68], [6.68, 5.2, 9.57], [5.17, 2.5, 10.15], [7.38, 7.31, 6.25], [2.46, 4.76, 4.56], [6.7, 4.82, 6.55], [2.62, 1.86, 4.86], [3.07, 6.35, 1.87], [1.04, 3.34, 1.23], [0.2, 6.5, 0.8], [10.41, 3.4, 5.45], [10.07, 9.04, 4.83], [1.21, 5.07, 9.2], [1.81, 2.91, 6.9], [5.54, 0.75, 2.26], [0.51, 0.55, 6.48], [1.88, 5.69, 6.85], [3.02, 7.57, 9.66], [3.76, 3.65, 1.65], [2.77, 9.64, 6.98], [7.81, 9.9, 7.33], [7.03, 2.3, 7.77], [4.58, 0.85, 8.1], [8.46, 0.44, 2.15], [4.86, 6.66, 7.63], [2.22, 7.75, 5.22], [9.44, 3.24, 2.77], [5.31, 7.06, 0.36], [7.64, 2.95, 4.67], [8.52, 5.43, 3.81], [3.18, 9.92, 4.14], [4.08, 9.61, 0.47], [4.58, 8.35, 2.67], [1.99, 8.67, 1.55], [9.03, 4.17, 0.11], [6.9, 2.79, 1.84], [0.73, 6.43, 3.45], [7.16, 0.68, 10.37], [8.03, 6.7, 1.36], [1.58, 10.09, 9.43], [7.58, 8.16, 3.81], [5.21, 9.12, 5.65], [9.33, 0.37, 9.08], [10.25, 6.5, 5.69], [10.53, 0.84, 0.88], [2.51, 2.18, 9.61], [9.11, 9.04, 10.5], [8.18, 7.55, 8.75], [5.81, 1.19, 5.19], [10.06, 2.9, 8.54], [4.31, 3.12, 7.0], [9.86, 8.57, 2.42], [4.7, 3.63, 4.6], [5.71, 9.11, 8.85], [5.83, 5.27, 2.3], [9.27, 5.19, 7.68], [2.48, 1.02, 1.6]], "Sn": [[6.56, 0.44, 8.45], [2.95, 6.0, 8.5], [6.26, 7.17, 9.11], [0.99, 9.15, 6.2], [9.44, 7.22, 3.96], [6.11, 3.05, 6.03], [0.45, 4.24, 7.42], [7.17, 9.22, 5.54], [7.11, 1.44, 3.45], [3.85, 10.29, 2.34], [4.04, 4.95, 3.25]]}}, "density": {"method": "The volume that VASP's r²SCAN+rVV10 gave after the learned potential's quench.", "known_error": "It was 4% from the measured density (root mean square) in 45 oxide glasses and dense films.", "g_per_cm3": 5.33}, "thermal_conductivity": {"method": "Calculated by the harmonic theory of Allen and Feldman, in r²SCAN+rVV10 without spin, by our plane-wave PAW DFT code. That relaxed the cell's atoms again at its volume, to 0.003 eV/Å, and found its force constants by perturbation theory, at 500 eV and Γ. They were interpolated to 4×4×4 wavevectors, with the long-ranged forces of the Born charges. A mode's diffusivity sums its couplings to the others by the heat flux, and we gave that sum's delta function a Gaussian's standard deviation of 1.3 meV, which is four spacings of the lower half of the modes. The modes have Bose–Einstein statistics, and the structure is frozen at every temperature. Anharmonicity, the long free paths of sound waves, any electrons' heat and a film's interfaces are left out.", "known_error": "It usually reads low, and it failed its check on films. For about 55 bulk oxide glasses at room temperature, it gave a median 0.8 of the measured value, and 0.65 to 1.1 for eight in ten. About a quarter of those were measured as diffusivities, which we multiplied by our own heat capacities. For 19 oxide and nitride films the median was 0.8 too, but that range was 0.5 to 1.6, and it predicted the changes between one laboratory's films no better than assuming none. In–Zn and In–Ga–Zn oxides read 0.45 to 0.75, and no oxide of Hf or Zr could be checked. Other temperatures are nearly unchecked, and the cold values can be much lower still, as Si₃N₄'s was at 100 K.", "at_300_k_w_per_m_k": 0.919, "along_x_y_and_z_at_300_k_w_per_m_k": [0.926, 0.9, 0.931], "by_temperature_w_per_m_k": {"100 K": 0.447, "150 K": 0.626, "200 K": 0.756, "250 K": 0.851, "300 K": 0.919, "400 K": 1.01, "500 K": 1.05, "600 K": 1.08}}, "dielectric_response": {"method": "Perturbation theory in r²SCAN+rVV10 by our DFT code, on a shifted 2×2×2 mesh, with the ions' part from the harmonic modes at Γ. One soft mode can dominate that part in a cell.", "known_error": "These weren't themselves checked against measurements. In 356 oxide cells both constants were a median 2% above those of a method in VASP, whose static constant erred by about 25% against measured oxides. That one was 1.6 to 1.8 times too high for five of nine films with much La or Zr, and only 0.4 to 0.6 of the four highest measured constants, those of Nb₂O₅, SrTa₂O₆, LaLuO₃ and a bismuth borate.", "electronic_dielectric_constant": 3.64, "static_dielectric_constant": 10.8, "mean_born_charges_e": {"Al": 2.88, "Ga": 2.98, "In": 3.29, "O": -1.99, "Sn": 3.96}}, "run_times": ["r²SCAN+rVV10 relaxation, perturbation theory with a field and Allen–Feldman sums in our DFT code (98 atoms): 502 s on 16 vCPUs (AMD EPYC)."]}